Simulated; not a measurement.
{"formula": "Zn2InGaO5", "space_group": "P6_3/mmc", "property": "large polarons", "method": {"name": "r²SCAN, by Fröhlich's model and Feynman's solution of it, from the band masses, the Born charges and the vibrations at Γ", "program": "dft", "known_error": "In our tests on six simple semiconductors and halides, the electrons' coupling lay within 20% of the value that follows from measurements in five (listed by Devreese, arXiv:cond-mat/0004497) and was half of it in CuCl (whose measured phonon we took from memory), and holes, edges of d or f bands and compounds of Pb, Bi or Po weren't tested."}, "notes": ["Spin–orbit coupling is left out. Where an edge is made of the levels of In, other than s levels, it can change that carrier's mass severalfold, and the other values change with the mass.", "Masses are in electron masses, at the polar phonons' energy from each band edge, and α is the Fröhlich coupling. The model leaves out short-range forces, which can trap a carrier whatever its α.", "The remaining notes are on the crystal's structure and ground state.", "The gap of an oxide of Zn, Cd, In or tetravalent Sn in r²SCAN is often half the real one."], "caution": "Some of these results are doubtful; see the notes after them.", "values": {"electron_frohlich_coupling": 1.04, "electron_polaron_binding_meV": 70, "electron_polaron_mass_m_e": 0.28, "hole_frohlich_coupling": 4.36, "hole_polaron_binding_meV": 308, "hole_polaron_mass_m_e": null, "mean_longitudinal_polar_phonon_meV": 66}, "structure": {"cell": {"a": 3.3, "c": 22.372}, "sites": [["Zn", "4f", "1/3", "2/3", 0.1357], ["In", "2a", 0, 0, 0], ["Ga", "2b", 0, 0, 0.25], ["O", "2c", "1/3", "2/3", 0.25], ["O", "4e", 0, 0, 0.1623], ["O", "4f", "1/3", "2/3", 0.0482]], "relaxed_in": "r²SCAN", "starting_structure": "a calculated one from the Materials Project"}, "ground_state": {"method": "r²SCAN", "program": "dft", "energy_above_hull_meV_per_atom": 16, "magnetic_order": "none"}, "notes_on_the_results": {"notes": ["ε∞ is 4.07 and ε₀ is 10.3, and 1/ε∞ − 1/ε₀, as a mean over directions, is 0.148. The longitudinal polar modes that screen most lie between 56 and 79 meV.", "Electrons, at Γ: the conductivity mass is 0.23, and α uses ⟨√m⟩² = 0.23. Summed over the polar modes, α is 1.04, and with a mean phonon of 66 meV the length √(ħ/2mω) is 15.7 Å. The polaron is bound by 69.9 meV, and its mass is 0.28.", "Holes, at Γ: the conductivity mass is 3.3, and α uses ⟨√m⟩² = 3.9, over 6 bands. Summed over the polar modes, α is 4.36, and with a mean phonon of 66 meV the length √(ħ/2mω) is 3.8 Å. The polaron is bound by 308 meV, and its mass is 26. With the band's anisotropy, the coupling is taken to add to the polaron's mass as α = 6.19 would in a round band. The bands' mixing, which is left out, would make the polaron heavier. By direction and band, the masses run from about 0.94 to 120 or more, so one mass stands for them only roughly. The polaron's mass counts as no value, since at so strong a coupling it rises steeply with any error in α, and the carrier may trap itself."]}, "run_times": {"this_property": ["r²SCAN DFPT Γ-point phonons, permittivity and Born charges with their ground state (18 atoms, 128 k-points, further k-points of its own for the field's response): 70 s on 16 vCPUs (AMD EPYC).", "r²SCAN single point with band energies (18 atoms, 49 k-points, bands at 42 k-points): 11 s on 4 vCPUs (AMD EPYC).", "Together these used 19 vCPU-minutes."]}}